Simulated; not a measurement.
{"formula": "VMn2As4", "space_group": "C2/m", "property": "band gap", "method": {"name": "HSE06, without phonons or spin–orbit coupling", "program": "dft", "known_error": "In our tests HSE06 closed several narrow gaps, of up to 0.3 eV, and an optical one of 0.75 eV. A zero can also be false where the real crystal has a lower symmetry."}, "notes": ["The run keeps the crystal's symmetry, so it could miss a gap that needs orbitals or charges to order.", "The remaining notes are on the crystal's structure and ground state.", "r²SCAN can give a metal moments that are too large, or that the real one lacks, and can choose the wrong order."], "caution": "The crystal's structure or ground state is in some doubt; see the notes after the results.", "values": {"band_gap_eV": 0.0}, "structure": {"cell": {"a": 12.738, "b": 3.463, "c": 6.214, "beta": 114.47}, "sites": [["V", "2a", 0, 0, 0], ["Mn", "4i", 0.2495, 0, 0.2821], ["As", "4i", 0.148, 0, 0.8327], ["As", "4i", 0.3902, 0, 0.697]], "relaxed_in": "r²SCAN", "starting_structure": "a calculated one from the Alexandria database"}, "ground_state": {"method": "r²SCAN", "program": "dft", "energy_above_hull_meV_per_atom": 60, "band_gap_eV": 0.0, "magnetic_order": "antiferromagnetic", "kind_of_order_is_decided_in_this_method": false}, "notes_on_the_results": {"notes": ["The remaining notes are on the crystal's structure and ground state.", "The magnetic order is undecided, since the lowest states are too close to rank with confidence."]}, "run_times": {"this_property": ["HSE06 single point with band energies (14 atoms, 100 k-points, bands at 11 k-points, spin-polarised): 92 s on 16 vCPUs (AMD EPYC).", "HSE06 single point (14 atoms, 100 k-points, spin-polarised): 41 s on 16 vCPUs (AMD EPYC).", "Together these used 35 vCPU-minutes."]}}